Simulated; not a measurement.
{"formula": "Cu6Hg3As4S12", "space_group": "R3", "property": "point defect", "of": {"defect": "Cu vacancy", "site": ["Cu", "9b", 0.0347, 0.5964, 0]}, "method": {"name": "r²SCAN supercell at one k-point, searched from several starting structures in PBEsol, corrected for its size, and set against HSE06's band edges", "program": "VASP 6.6.1, with our DFT code for the band edges and the permittivity, and pydefect 0.10.1 for the correction"}, "notes": ["Charges from +1 to −1 were calculated, in a supercell of 50 atoms whose images lie 10.1 Å apart. There, at one mean-value k-point, away from Γ, VASP relaxed eight defect structures with PBEsol, and then, with r²SCAN, the best at each charge that the defect held. A relaxation stops, often at its first step in the second functional, once it is predicted to gain under 4 meV more in the first or 8 meV in the second, and that gain is counted. One that runs out of steps may have up to 50 meV left. The size correction (after Kumagai and Oba) uses a static permittivity of 15.3 to 15.5 by axis, from our DFT code's perturbation theory with r²SCAN. That functional gives this crystal a direct gap of only 0.53 eV, so the permittivity is a rough one, from a coarse k-mesh that avoids the points of high symmetry. Of two sites it is on the one that is lowest at a charge of −1, by 0.11 eV in PBEsol. Its other charges were started only there, and on another site its levels may differ.", "The remaining notes are on the crystal's structure and ground state.", "r²SCAN puts Cu's and Ag's filled d levels too high, so such a compound's gap is typically 0.6 to 1.1 eV too narrow, and can close."], "values": {"host_band_gap_eV": 1.25, "stable_charges": [0, -1], "transition_levels": [{"charges": "0/-1", "above_valence_band_eV": 0.04, "below_conduction_band_eV": 1.21, "kind": "shallow acceptor"}], "formation_energy_with_fermi_level_at_valence_band_top_eV": {"+1": 0.91, "0": 0.61, "-1": 0.65}, "formation_energy_with_fermi_level_in_mid_gap_eV": 0.03, "growth_for_these_energies": {"favours_the_defect": "most", "chemical_potentials_from_elements_at_0_K_eV": {"Cu": -0.45}, "in_equilibrium_with": ["the phases into which the crystal would decompose, in its place", "elemental As", "solid As₄S₄ from the Materials Project", "solid Cu₉As₄S₁₂ (structure by analogy)"]}}, "structure": {"cell": {"a": 13.78, "c": 9.332}, "sites": [["Cu", "9b", 0.0347, 0.5964, 0], ["Cu", "9b", 0.0515, 0.1551, 0.6728], ["Hg", "9b", 0.109, 0.3638, 0.9971], ["As", "3a", 0, 0, 0.3093], ["As", "9b", 0.1698, 0.1164, 0.9906], ["S", "9b", 0.0386, 0.6099, 0.754], ["S", "9b", 0.0588, 0.1665, 0.4266], ["S", "9b", 0.11, 0.3448, 0.7197], ["S", "9b", 0.1933, 0.1295, 0.7486]], "relaxed_in": "r²SCAN", "starting_structure": "a measured one from the Crystallography Open Database"}, "ground_state": {"method": "r²SCAN", "program": "our DFT code", "energy_above_hull_meV_per_atom": 29, "magnetic_order": "none"}, "notes_on_the_results": {"notes": ["Aligned by the mean electrostatic potential, HSE06's valence-band top lies 0.53 eV below r²SCAN's, and its conduction-band bottom 0.17 eV above r²SCAN's, whose gap is 0.54 eV with the supercell's settings. These values leave out spin–orbit coupling, which hardly changes the ground state's gap. Unless it is said below, a deep level stays put while those edges move, so its depth changes by that edge's shift.", "The level (0/−1) is shallow: no deeper state of its hole was found by a search that began in PBEsol, and a hydrogen-like model with a calculated band mass of 0.71 free-electron masses binds it by roughly 0.041 eV. No positive state was found to be stable in the gap (though the crossing (+1/−1) lies only 0.13 eV inside the valence band).", "At a charge of −1, its 4 nearest S (at first 2.30 Å away) move by under 0.05 Å on average.", "At a charge of +1 it or the atoms near it can rearrange, but the best such structure that was found misses being stable by 0.30 eV where it comes nearest: its 4 nearest S (at first 2.30 Å away) move by up to 0.1 Å outwards and 0.5 Å inwards, and two S have formed a bond of 2.12 Å.", "These energies put the crystal 29 meV per atom above its competing phases of other formulas, which is within the functional's error, so it is taken as level with them, which narrows the chemical potentials' range or fixes them.", "With the Fermi level less than 0.60 eV below the conduction-band bottom its energy is below zero, so it would form until it had pushed the Fermi level back."], "on_the_method": {"known_error": "This sort of defect wasn't checked systematically, but donors' levels deeper than 0.1 eV were 0.4 eV from measured ones on average, and anion vacancies' 0.6 eV; formation energies were 0.5 eV off for Schottky and Frenkel pairs, nearly all in halides, and a like calculation of neutral oxygen vacancies was 0.8 eV off."}}, "run_times": {"this_property": ["Our DFT code, HSE06 single point with band energies (25 atoms, 28 k-points, bands at 2 k-points): 4.8 min on 16 vCPUs (AMD EPYC).", "Our DFT code, r²SCAN single point with band energies (25 atoms, 54 k-points, bands at 4 k-points): 15 s on 16 vCPUs (AMD EPYC).", "Our DFT code, r²SCAN DFPT permittivity and Born charges with their ground state (25 atoms, 3×3×3 k-mesh): 11 min on 16 vCPUs (AMD EPYC).", "Our DFT code, r²SCAN DFPT Γ-point phonons with their ground state (25 atoms, 3×3×3 k-mesh): 2.9 min on 16 vCPUs (AMD EPYC).", "pydefect, finite-size charge corrections, 7 runs: 2 to 3 s each on 4 vCPUs (AMD EPYC), summing to 15 s.", "Its runs, timed or not, include those on the perfect crystal, and any on an element, but not those behind its hull of competing phases."]}}